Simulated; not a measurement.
{"formula": "PbZrO3", "space_group": "Cm", "property": "surface energy and band edges", "of": {"face": "(1 0 0)", "terminations": ["half a plane of Pb, with Pb at 0.13 Å and 2 O at 0.41 Å beneath it as cut", "half a plane of Pb, with O at 1.35 Å beneath it as cut"]}, "method": {"name": "r²SCAN on a slab", "program": "dft"}, "notes": ["The cut leaves half of one plane on each side, and a face that ends in a whole plane can have very different values.", "The slab's two sides differ, so its energy and stress are their means, and any pair of numbers is in the order of the terminations.", "The slab is bare and stoichiometric. A learned potential (PET-OMat) chose its cut.", "The values leave out spin–orbit coupling.", "The remaining notes are on the crystal's structure and ground state.", "The gap in r²SCAN is typically 20 to 30% too narrow, by our tests.", "With spin–orbit coupling a gap in r²SCAN is usually too narrow, so it needn't be nearer the real one than the gap without."], "caution": "Some of these results are doubtful; see the notes after them.", "structure": {"cell": {"a": 8.392, "b": 8.266, "c": 4.203, "beta": 90.61}, "sites": [["Pb", "2a", 0, 0, 0], ["Pb", "2a", 0.4842, 0, 0.9489], ["Zr", "4b", 0.2134, 0.2504, 0.521], ["O", "2a", 0.1611, 0, 0.5524], ["O", "2a", 0.713, 0, 0.5792], ["O", "4b", 0.1873, 0.233, 0.0392], ["O", "4b", 0.4516, 0.2192, 0.5635]], "relaxed_in": "r²SCAN", "starting_structure": "a calculated one from the Alexandria database", "slab": {"atoms": 100, "thickness_A": 21.0, "surface_cell": {"a": 8.27, "b": 8.41, "gamma": 90.0}}}, "values": {"mean_surface_energy_J_per_m2": null, "ionisation_energy_eV": null, "electron_affinity_eV": null}, "ground_state": {"method": "r²SCAN", "program": "dft", "energy_above_hull_meV_per_atom": 38, "magnetic_order": "none"}, "notes_on_the_results": {"notes": ["As cut, the slab has an electric field inside, from a polar cut or from charge that passes between its sides, and it wasn't relaxed. Another termination of this face needn't have one. Such a field tilts a slab's levels, and makes its energy depend on its thickness. So its figures are unreliable, and none is given as a value.", "The cut breaks 8.6 Pb–O (2.33 to 2.67 Å) and 5.8 Zr–O (2.22 Å) bonds per nm², besides 10.1 Pb–O (2.81 to 2.98 Å) contacts, for the two new faces together."], "on_the_method": {"known_error": "None applies, since it gives no value."}}, "run_times": {"this_property": ["The learned potential PET-OMat, first guess at the structure, which DFT may not use (10 atoms): 11 s on 4 vCPUs (AMD EPYC).", "The learned potential PET-OMat, screening and relaxations of candidate slabs, 5 runs (at most 128 atoms): from 95 s (1 face) to 9.0 min (12 faces) on 16 vCPUs, summing to 17 min.", "r²SCAN single point, 15 runs: from 23 s (60 atoms, 4 k-points, cell with vacuum) to 8.1 min (60 atoms, 80 k-points, cell with vacuum) on 16 vCPUs, summing to 28 min.", "r²SCAN single point, 5 runs: from 21 s (20 atoms, 54 k-points) to 41 s (10 atoms, 100 k-points) on 4 vCPUs (Intel Xeon), summing to 2.4 min.", "r²SCAN relaxation in a fixed cell, 2 runs (4 k-points, cell with vacuum): 43 s (100 atoms, 8 steps) and 51 s (60 atoms, 7 steps) on 16 vCPUs.", "r²SCAN single point with band energies (100 atoms, 9 k-points, bands at 20 k-points, cell with vacuum): 2.5 min on 16 vCPUs (Intel Xeon).", "r²SCAN single point with band energies, 2 runs (10 atoms, bands at 1 k-point): 9 s (45 k-points) and 10 s (54 k-points) on 4 vCPUs (Intel Xeon).", "HSE06 single point with band energies (10 atoms, 45 k-points, bands at 5 k-points): 16 s on 16 vCPUs (Intel Xeon).", "HSE06 single point (60 atoms, 4 k-points, cell with vacuum): 1.8 min on 16 vCPUs (Intel Xeon).", "Together these used 14 vCPU-hours.", "These runs were for 6 cuts of its faces together."]}}